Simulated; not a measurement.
{"formula": "Hf", "space_group": "Cmcm", "property": "Bader charges", "method": {"name": "r²SCAN, with Bader's analysis of the density", "program": "our DFT code", "known_error": "In our tests on over 100 crystals, our DFT code's and VASP's mean charges of an element differed by 0.01 e in the median, and by about 0.3 e at most, in perchlorates, where our DFT code's match a calculation with all the electrons."}, "notes": ["Sites are numbered by element in the order of the structure's list, and are given only where an element's atoms differ by 0.05 e or more.", "A Bader charge is not an oxidation state: in a salt it's usually smaller, and in an alloy it also counts how the atoms share the space.", "Our own script averages the atoms' charges, and gives any maximum of the density on a bond between two like atoms of a non-metal or metalloid to those atoms.", "Electrons between the atoms, as in an electride, count as an atom's unless the density has a maximum there.", "The values leave out spin–orbit coupling."], "structure": {"cell": {"a": 3.101, "b": 11.645, "c": 4.916}, "sites": [["Hf", "4c", 0, 0.0649, 0.25], ["Hf", "4c", 0, 0.3207, 0.25]], "relaxed_in": "r²SCAN", "starting_structure": "a calculated one from the Alexandria database"}, "values": {"mean_charges_e": {"Hf": 0.0}, "charges_of_unlike_sites_e": {"Hf1": -0.5, "Hf2": 0.5}, "mean_basin_volumes_Å3": {"Hf": 22.2}}, "ground_state": {"method": "r²SCAN", "program": "our DFT code", "energy_above_hull_meV_per_atom": 47, "magnetic_order": "none"}, "notes_on_the_results": {"notes": ["The remaining notes are on the crystal's structure and ground state.", "Another structure of this formula, a measured one (COD 1539076) in space group P6_3/mmc, lies 47 meV per atom below the crystal."]}, "run_times": {"this_property": ["Our DFT code, r²SCAN single point with Bader charges (4 atoms, 2,352 k-points): 57 s on 4 vCPUs (AMD EPYC)."]}}